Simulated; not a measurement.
{"what": "The passage of one Pb atom through monolayer GaSe with no defect.", "series": ["Metals through monolayer GaSe with no defect (the metal changes)", "Pb through openings in monolayer GaSe (the opening changes)", "Pb through sheets with no defect (the sheet changes)"], "method": "Plane-wave PAW DFT in our DFT code, with a smooth cutoff about 450 eV, Gaussian smearing of 0.01 eV, a dipole correction and a search for lower electronic states at each minimum and top. Structures, and every value that names no other method, are from r²SCAN+rVV10 on Γ alone, at its own lattice constant. The values of HSE06+rVV10, rev-vdW-DF2, RPBE are single points at those structures, and not their own minima or saddles. HSE06's rVV10 has our DFT code's own fitted damping. RPBE has no dispersion. Each value under energies includes the change that r²SCAN+rVV10 gave on a Γ-centred 3×3 k-mesh. The periodic cell is neutral, with one guest, and the sheet free-standing, with no substrate, metal film or field. Energies are static, with no zero-point or thermal terms, and with collinear spin and no spin–orbit coupling.", "search": "The learned potential PET-MAD-S 1.6 proposed the structures: it dropped the atom on up to ten spots of each face (or of one, where they're alike) and put it at 16 random places in the sheet, all within 2.8 Å of the cell's middle, and relaxed 11 ways through, of which 3 had their minima relaxed in DFT. The minima and tops given here were then relaxed in r²SCAN+rVV10, with every atom free and the cell fixed, the tops by a climbing elastic band. The atom was also dropped on any of the usual sites that those lacked in r²SCAN+rVV10 itself. The path is the lowest over all those hops, which may be joined through copies by symmetry. Hops that looked far lower than the highest weren't climbed. No path was tried on which the atom stays behind in place of one of the sheet's, so a lower route may exist.", "lab_check": "The barriers are unchecked, as we found no measured one for a metal's passage through a known opening. Against related measurements, mostly on supported sheets or bulk crystals, r²SCAN+rVV10 missed two of our marks. Taking a top under the free atom's energy plus 0.3 eV as passable, it gave 4 of 5 reported outcomes (3 of them inferred with DFT's help), but not the only one that was blocked, Au at bilayer silica. For K on graphene it gave a binding 46% (0.46 eV) stronger, and a height just over 7% lower, than those on graphite, against marks of 25% and 7%. It met our marks on 6 bond lengths in graphene's holes (1.2% off on average; 4 are EXAFS fits of N-doped carbon powders) and on adatoms' sites and magnetism (5 of 6 right, but not Co's site).", "known_errors": "The search can miss a lower path or minimum. A second one, with other random starts and twice the effort, moved 5 of 58 random cases' barriers by over 0.1 eV: one down by 0.4 eV (53%), and four up by 8 to 14%. Another learned potential led DFT to a barrier over 0.1 eV lower in 2 of 27 (by 4 to 5%), and to such a deeper minimum in 1 of 28 (by 7% of its binding). Cells about twice as large moved 10 barriers by 0.05 eV on average (1.5% of their mean, but 45% of the smallest), and their binding energies by up to 7%, though the cases that depend most on the k-mesh weren't among them. In 4 cases VASP, on the same structures, differed by up to 0.02 eV in the barrier (at most 8%) and up to 0.13 eV in the binding energy (29% of that one).", "definitions": "A minimum counts if the guest has pulled none of the sheet's atoms from its place, or else only where no other was found. A landing is the lowest such one that an atom dropped from that side relaxed into, which can lie within the sheet, or at which the proposed paths stopped at over 2.9 Å from the middle on that side, if the way from there has the same top. A barrier is the path's top over that landing, so it leaves out the energy to get away again afterwards. The binding energy is the free atom's and the empty sheet's, less that of the deepest minimum that counts, which needn't lie on the path. A height is over the sheet's middle plane, as that lies about the atom. The solid metal is fcc Pb. An atom is out of its place if it has lost over half of its bonds or, except at a landing, if the guest has taken its site. Such exchanges weren't searched for, and can lie much deeper.", "doubts": ["Some of these results are doubtful; see the notes after them."], "empty_sheet": {"cell": "Ga32Se32", "unstrained_lattice_constant_A": 3.751, "faces_are_alike": true, "widest_straight_channel_radius_to_the_nuclei_A": 2.17, "cell_moment_muB": {"r²SCAN+rVV10": 0.0, "HSE06+rVV10": 0.0, "rev-vdW-DF2": 0.0, "RPBE": 0.0}, "highest_filled_and_lowest_empty_level_from_the_upper_vacuum_eV": {"r²SCAN+rVV10": [-6.15, -3.47], "HSE06+rVV10": [-6.45, -3.37]}}, "free_atom_moment_muB": {"r²SCAN+rVV10": 2.0, "HSE06+rVV10": 2.0, "rev-vdW-DF2": 2.0, "RPBE": 2.0}, "energies": {"barrier_from_above_eV": {"r²SCAN+rVV10": 1.76, "HSE06+rVV10": 1.68, "rev-vdW-DF2": 1.65, "RPBE": 1.88}, "binding_energy_eV": {"r²SCAN+rVV10": 0.78, "HSE06+rVV10": 0.8, "rev-vdW-DF2": 0.86, "RPBE": 0.37}, "top_over_the_free_atom_eV": {"r²SCAN+rVV10": 0.98, "HSE06+rVV10": 0.87, "rev-vdW-DF2": 0.79, "RPBE": 1.51}, "deepest_minimum_over_the_solid_metal_eV": {"r²SCAN+rVV10": 2.32}, "top_over_the_solid_metal_eV": {"r²SCAN+rVV10": 4.08}}, "agreement": {"barrier_from_above": "The 4 functionals span 0.23 eV (13% of r²SCAN+rVV10's value), and agree on the sign.", "binding_energy": "The 4 functionals span 0.49 eV (63% of r²SCAN+rVV10's value), and agree on the sign.", "top_over_the_free_atom": "The 4 functionals span 0.72 eV (73% of r²SCAN+rVV10's value), and agree on the sign."}, "rates": {"about": "log₁₀ of the passages a second of an atom at the upper landing, by Arrhenius's law with an assumed, and not calculated, attempt frequency of 10¹³ per second. It leaves out getting away on the far side, and the atom's leaving by easier ways.", "at_100_C": {"r²SCAN+rVV10": -10.8, "HSE06+rVV10": -9.7, "rev-vdW-DF2": -9.3, "RPBE": -12.4, "spread_in_decades": 3.1}, "at_400_C": {"r²SCAN+rVV10": -0.2, "HSE06+rVV10": 0.4, "rev-vdW-DF2": 0.6, "RPBE": -1.1, "spread_in_decades": 1.7}}, "landing_from_above": {"height_A": 5.01, "nearest_neighbours_A": {"Se": [2.85]}, "guest_hirshfeld_moment_muB": 1.5, "guest_bader_charge_e": 0.14, "largest_move_of_a_sheet_atom_A": 0.12, "cell_moment_muB": {"r²SCAN+rVV10": 2.0, "HSE06+rVV10": 2.0, "rev-vdW-DF2": 2.0, "RPBE": 2.0}, "highest_filled_and_lowest_empty_level_from_the_upper_vacuum_eV": {"r²SCAN+rVV10": [-4.2, -3.51], "HSE06+rVV10": [-4.33, -3.46]}}, "top_of_the_path": {"height_A": 2.73, "nearest_neighbours_A": {"Se": [2.54], "Ga": [2.71, 2.71]}, "guest_hirshfeld_moment_muB": 0.57, "guest_bader_charge_e": 0.37, "sheet_bonds_opened": ["Ga–Se from 2.46 to 4.50 Å", "Ga–Se from 2.46 to 4.50 Å"], "largest_move_of_a_sheet_atom_A": 2.31, "cell_moment_muB": {"r²SCAN+rVV10": 0.0, "HSE06+rVV10": 0.0, "rev-vdW-DF2": 0.0, "RPBE": 0.0}, "highest_filled_and_lowest_empty_level_from_the_upper_vacuum_eV": {"r²SCAN+rVV10": [-5.21, -4.67], "HSE06+rVV10": [-5.4, -4.6]}, "energy_of_bending_the_sheet_alone_eV": 4.82}, "path": {"about": "From above to below, in r²SCAN+rVV10, without the finer mesh. Energies count from the landing from above, and the images' include the smearing's entropy.", "steps": [{"minimum_eV": 0.0, "height_A": 5.01, "nearest_neighbours_A": {"Se": [2.85]}}, {"hop": "a copy of another by symmetry", "top_eV": 1.71, "images_height_A": [5.01, 5.0, 4.59, 3.86, 3.8, 3.83, 3.76, 2.73, 1.57], "images_eV": [0.0, 0.0, 0.24, 0.43, 0.49, 0.8, 0.82, 1.71, 1.31], "images_cell_moment_muB": [2.0, 2.0, 2.0, 0.0, 0.0, 0.0, 0.0, 2.0, 0.0]}, {"minimum_eV": 1.31, "height_A": 1.57, "nearest_neighbours_A": {"Se": [2.59], "Ga": [2.59, 2.59, 2.84]}}, {"hop": "climbed", "top_eV": 1.71, "images_height_A": [1.57, 1.16, 1.14, 1.09, 0.94, 0.79, 0.62], "images_eV": [1.31, 1.4, 1.6, 1.63, 1.71, 1.45, 1.26], "images_cell_moment_muB": [0, 0, 0, 0, 0, 0, 0]}, {"minimum_eV": 1.26, "height_A": 0.62, "nearest_neighbours_A": {"Ga": [2.73, 2.87, 2.9], "Se": [2.73, 2.83]}}, {"hop": "climbed", "top_eV": 1.64, "images_height_A": [0.62, 0.32, 0.0, -0.31, -0.62], "images_eV": [1.26, 1.48, 1.64, 1.49, 1.26], "images_cell_moment_muB": [0, 0, 0, 0, 0]}, {"minimum_eV": 1.26, "height_A": -0.62, "nearest_neighbours_A": {"Ga": [2.73, 2.87, 2.9], "Se": [2.73, 2.83]}}, {"hop": "a copy of another by symmetry", "top_eV": 1.71, "images_height_A": [-0.62, -0.79, -0.94, -1.09, -1.14, -1.16, -1.57], "images_eV": [1.26, 1.45, 1.71, 1.63, 1.6, 1.4, 1.31], "images_cell_moment_muB": [0, 0, 0, 0, 0, 0, 0]}, {"minimum_eV": 1.31, "height_A": -1.57, "nearest_neighbours_A": {"Se": [2.59], "Ga": [2.59, 2.59, 2.84]}}, {"hop": "climbed", "top_eV": 1.71, "images_height_A": [-1.57, -2.73, -3.76, -3.83, -3.8, -3.86, -4.59, -5.0, -5.01], "images_eV": [1.31, 1.71, 0.82, 0.8, 0.49, 0.43, 0.24, 0.0, 0.0], "images_cell_moment_muB": [0.0, 2.0, 0.0, 0.0, 0.0, 0.0, 2.0, 2.0, 2.0]}, {"minimum_eV": 0.0, "height_A": -5.01, "nearest_neighbours_A": {"Se": [2.85]}}], "higher_paths_tops_eV": [1.81, 1.91, 1.96]}, "structures": {"about": "Cartesian positions in Å, from r²SCAN+rVV10, of the guest and of 24 of the sheet's atoms about its way.", "cell": [[15.003, 0.0, 0.0], [-7.501, 12.993, 0.0], [0.0, 0.0, 19.0]], "empty": ["Ga 0.00 2.17 1.22", "Ga 0.00 2.17 -1.22", "Se 1.88 1.08 2.37", "Se 1.88 1.08 -2.37", "Ga 1.88 -1.08 1.22", "Ga 1.88 -1.08 -1.22", "Se 3.75 -2.17 2.37", "Se 3.75 -2.17 -2.37", "Ga -3.75 -4.33 1.22", "Ga -3.75 -4.33 -1.22", "Se -1.88 -5.41 2.37", "Se -1.88 -5.41 -2.37", "Se -3.75 -2.17 2.37", "Se -3.75 -2.17 -2.37", "Se -1.88 1.08 2.37", "Se -1.88 1.08 -2.37", "Ga 0.00 -4.33 1.22", "Ga 0.00 -4.33 -1.22", "Se 1.88 -5.41 2.37", "Se 1.88 -5.41 -2.37", "Ga -1.88 -1.08 1.22", "Ga -1.88 -1.08 -1.22", "Se 0.00 -2.17 2.37", "Se 0.00 -2.17 -2.37"], "landing_from_above": ["Pb -0.04 -1.36 4.99", "Ga 0.00 2.15 1.24", "Ga 0.00 2.16 -1.20", "Se 1.88 1.08 2.42", "Se 1.87 1.10 -2.39", "Ga 1.94 -1.04 1.19", "Ga 1.90 -1.06 -1.23", "Se 3.75 -2.17 2.39", "Se 3.76 -2.17 -2.39", "Ga -3.75 -4.33 1.22", "Ga -3.75 -4.33 -1.21", "Se -1.88 -5.42 2.39", "Se -1.88 -5.41 -2.38", "Se -3.75 -2.17 2.39", "Se -3.76 -2.17 -2.39", "Se -1.87 1.07 2.42", "Se -1.87 1.10 -2.39", "Ga 0.00 -4.41 1.21", "Ga 0.00 -4.34 -1.22", "Se 1.88 -5.43 2.39", "Se 1.88 -5.41 -2.38", "Ga -1.94 -1.04 1.19", "Ga -1.90 -1.06 -1.23", "Se 0.00 -2.15 2.25", "Se 0.00 -2.16 -2.34"], "top_of_the_path": ["Pb -0.60 -2.51 2.81", "Ga -0.04 2.20 1.22", "Ga -0.06 2.17 -1.20", "Se 1.94 1.32 2.39", "Se 1.83 0.94 -2.13", "Ga 1.95 -1.04 1.79", "Ga 1.76 -1.15 -0.75", "Se 3.99 -2.23 2.39", "Se 3.61 -2.13 -2.13", "Ga -3.78 -4.35 1.12", "Ga -3.78 -4.35 -1.31", "Se -1.95 -5.54 2.27", "Se -1.90 -5.44 -2.46", "Se -3.89 -2.17 2.27", "Se -3.79 -2.18 -2.46", "Se -1.93 1.17 2.42", "Se -1.88 1.08 -2.45", "Ga 0.05 -4.58 1.18", "Ga -0.03 -4.44 -1.24", "Se 1.92 -5.51 2.42", "Se 1.87 -5.42 -2.45", "Ga -2.07 -0.92 1.18", "Ga -1.98 -1.05 -1.24", "Se 1.26 -1.44 4.16", "Se -0.01 -2.17 -2.16"]}, "notes_on_the_results": {"doubts": ["The top is a crossing of two electronic states, and not a smooth saddle. Other functionals would put that crossing elsewhere, so their single points there are probably too low."]}, "run_times": ["relaxation with r²SCAN+rVV10 in our DFT code (4 atoms): 10 s on 8 vCPUs (AMD EPYC).", "starting structures, relaxed by the learned potential PET-MAD-S 1.6 (64 atoms): 26 s on 4 vCPUs (AMD EPYC).", "r²SCAN+rVV10 relaxations in our DFT code, with searches for lower electronic states, 26 runs (64 to 65 atoms): 45 to 536 s each on 16 vCPUs (AMD EPYC, Intel Xeon).", "a search for resting places and paths, by the learned potential PET-MAD-S 1.6 (65 atoms): 1,200 s on 8 vCPUs (AMD EPYC).", "r²SCAN+rVV10 climbing elastic band in our DFT code, with a search for lower electronic states at its top, 19 runs (65 atoms): 216 to 5,824 s each on 16 vCPUs (AMD EPYC, Intel Xeon).", "single points in our DFT code, with searches for lower electronic states, by r²SCAN+rVV10, rev-vdW-DF2, RPBE, 4 runs (1 to 65 atoms): 247 to 675 s each on 16 vCPUs (AMD EPYC).", "HSE06+rVV10 single point in our DFT code, started from r²SCAN+rVV10's, with searches for lower electronic states, 2 runs (65 atoms): 38 to 46 s each on one H100.", "single points in our DFT code, with searches for lower electronic states, by r²SCAN+rVV10 (64 atoms): 434 s on 16 vCPUs (Intel Xeon).", "HSE06+rVV10 single point in our DFT code, started from r²SCAN+rVV10's, with searches for lower electronic states, 2 runs (1 to 64 atoms): 20 to 24 s each on one H200.", "r²SCAN+rVV10 relaxation of the solid metal in our DFT code (1 atoms): 16 s on 8 vCPUs (AMD EPYC)."]}